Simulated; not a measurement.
{"formula": "Y2Cr2O7", "space_group": "I4_1/a", "property": "electric field gradients and quadrupole couplings", "method": {"name": "r²SCAN+U (U = 1 eV on Cr)", "program": "dft", "known_error": "In our tests on 74 crystals, none a known magnet or with a U, 83 quadrupole couplings lay typically 10% from the measured ones, but small ones can be far off, and in four salts with nearly degenerate d orbitals Fe's Mössbauer splittings were mostly 1.6 to 3 times too large."}, "notes": ["The gradients are for atoms at rest. Vzz is the tensor's principal value of largest size. A coupling is the size of eQVzz/h, for the isotope's tabulated quadrupole moment Q (Stone, IAEA, INDC(NDS)-0833, 2021). A site's number counts its element's sites in the structure's order.", "The gradients are those of the magnetic state, whose order, uneven filling of the orbitals or slight distortion can give a site a gradient or an asymmetry that the structure's symmetry forbids. Where it makes a site's atoms differ, the largest is given. An NQR line leaves out the hyperfine field of that order, which would split it.", "The remaining notes are on the crystal's structure and ground state.", "r²SCAN+U can choose the wrong magnetic order, or give one to a crystal that really has none."], "caution": "Some of these results are doubtful; see the notes after them.", "values": {"sites": {"Y": {"Vzz_1e21_V_per_m2": -14.5, "asymmetry": 0.31}, "Cr": {"Vzz_1e21_V_per_m2": -6.63, "asymmetry": 0.84, "isotope": "53Cr", "quadrupole_coupling_size_MHz": 24.0, "highest_NQR_line_MHz": 13.4}, "O1": {"Vzz_1e21_V_per_m2": -0.018, "asymmetry": 0.02, "Vzz_axis": "along c", "isotope": "17O", "quadrupole_coupling_size_MHz": 0.011, "highest_NQR_line_MHz": 0.003}, "O2": {"Vzz_1e21_V_per_m2": 3.97, "asymmetry": 0.47, "Vzz_axis": "at right angles to c", "isotope": "17O", "quadrupole_coupling_size_MHz": 2.46, "highest_NQR_line_MHz": 0.709}, "O3": {"Vzz_1e21_V_per_m2": 3.3, "asymmetry": 0.52, "Vzz_axis": "at 24° to its shortest bond (to Cr)", "isotope": "17O", "quadrupole_coupling_size_MHz": 2.05, "highest_NQR_line_MHz": 0.586}}}, "structure": {"origin_choice": 2, "cell": {"a": 7.036, "c": 9.936}, "sites": [["Y", "8c", 0, 0, 0], ["Cr", "8d", 0, 0, 0.5], ["O", "4a", 0, 0.25, 0.125], ["O", "8e", 0, 0.25, 0.422], ["O", "16f", 0.2021, 0.0471, 0.6306]], "relaxed_in": "r²SCAN+U (U = 1 eV on Cr)", "starting_structure": "a calculated one from the Materials Project"}, "ground_state": {"method": "r²SCAN+U", "program": "dft", "energy_above_hull_meV_per_atom": 38, "magnetic_order": "ferromagnetic"}, "notes_on_the_results": {"notes": ["By Löwdin's projections, O1's p orbital along the axis of Vzz holds 1.67 electrons, and the two across it 1.67 each on average; O2's p orbital along the axis of Vzz holds 1.59 electrons, and the two across it 1.69 each on average; O3's p orbital along the axis of Vzz holds 1.60 electrons, and the two across it 1.68 each on average. These counts move charge from anions to cations, so they compare only between sites with like neighbours, and to about 0.03 electron. In our tests an imbalance of under 0.2 electron followed the gradient poorly.", "Where the asymmetry is near 1, Vzz's sign and axis say little.", "The remaining notes are on the crystal's structure and ground state.", "The crystal's relaxation began in space group P-1 with 22 atoms in the primitive cell, and ended within 0.03 Å of the higher symmetry of space group I4_1/a.", "Learned potentials relaxed some other structures of this formula and put them higher, and DFT didn't calculate them, so one may still be lower.", "The electrons with a U may settle in several states, and this is the lowest that a search found in this cell.", "In our tests on oxides of tetravalent or pentavalent Cr, so narrow a gap in r²SCAN with a U was typically a quarter of HSE06's. So it may be several times too narrow, though the only one that we could set against measurement was too wide."]}, "run_times": {"this_property": ["r²SCAN+U single point with electric field gradients (22 atoms, 192 k-points, spin-polarised): 68 s on 16 vCPUs (AMD EPYC).", "r²SCAN+U single point (22 atoms, 192 k-points, spin-polarised): 1.8 min on 16 vCPUs (AMD EPYC).", "Together these used 47 vCPU-minutes."]}}